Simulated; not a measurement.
{"formula": "Nb2Zn3Al", "space_group": "R-3m", "property": "surface energy and work function", "of": {"face": "(0 1 -1 2)", "termination": "half a plane of Zn, with Nb at 0.87 Å beneath it as cut"}, "method": {"name": "r²SCAN on a slab", "program": "dft", "known_error": "In our r²SCAN tests, work functions were 0.2 eV too low on average and up to 0.7 (37 faces of 16 crystals), and five elements' mean surface energies within 21% of measurement; compounds' are untested."}, "notes": ["The surface stress is rough: in our test on one face of a metal, it went from 0.8 to 1.9 N/m with the mesh and the thickness.", "The cut leaves half of one plane on each side, and a face that ends in a whole plane can have very different values.", "The slab is bare and stoichiometric. A learned potential (PET-OMat) chose its cut and starting positions, from which r²SCAN relaxed it. A reconstruction may have been missed, and no other thickness was tried."], "values": {"surface_energy_J_per_m2": 2.34, "work_function_eV": 4.21, "tensile_surface_stress_averaged_over_directions_N_per_m": 2.3, "outer_atoms_move_out_from_slab_middle_A": {"Zn": 0.02}}, "structure": {"cell": {"a": 5.003, "c": 12.418}, "sites": [["Nb", "6c", 0, 0, 0.3728], ["Zn", "9d", 0.5, 0, 0.5], ["Al", "3a", 0, 0, 0]], "relaxed_in": "r²SCAN", "starting_structure": "a calculated one from the Alexandria database", "slab": {"atoms": 48, "thickness_A": 14.2, "surface_cell": {"a": 5.0, "b": 10.09, "gamma": 90.0}}}, "ground_state": {"method": "r²SCAN", "program": "dft", "energy_above_hull_meV_per_atom": 0, "magnetic_order": "none"}, "notes_on_the_results": {"notes": ["The cut breaks 31.7 Nb–Zn (2.94 to 2.96 Å), 7.9 Nb–Al (2.93 Å), 7.9 Nb–Nb (3.05 Å), 7.9 Zn–Al (2.52 Å) and 7.9 Zn–Zn (2.50 Å) bonds per nm², for the two new faces together.", "Another cut of this face gives 2.34 J/m², as the mean of its two sides.", "Another cut of this face gives 2.19 J/m², as the mean of its two sides."]}, "run_times": {"this_property": ["The learned potential PET-OMat, first guess at the structure, which DFT may not use (6 atoms): 9 s on 4 vCPUs (AMD EPYC).", "The learned potential PET-OMat, screening and relaxations of candidate slabs, 3 runs (at most 112 atoms): from 46 s (1 face) to 3.4 min (12 faces) on 16 vCPUs (AMD EPYC), summing to 5.0 min.", "r²SCAN relaxation in a fixed cell, 5 runs (cell with vacuum): from 23 s (24 atoms, 64 k-points, 5 steps) to 2.1 min (48 atoms, 36 k-points, 5 steps) on 16 vCPUs (Intel Xeon), summing to 7.2 min.", "r²SCAN single point, 7 runs: from 21 s (12 atoms, 1,216 k-points) to 2.0 min (48 atoms, 64 k-points, cell with vacuum) on 16 vCPUs, summing to 7.2 min.", "r²SCAN single point, 3 runs (6 atoms): from 39 s (1,936 k-points) to 79 s (2,299 k-points) on 4 vCPUs (Intel Xeon), summing to 3.1 min.", "Together these used 5.4 vCPU-hours.", "These runs were for 5 cuts of its faces together."]}}